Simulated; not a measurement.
{"formula": "Sc5CSe4", "space_group": "I4/m", "property": "plasma frequency and Fermi velocity", "method": {"name": "r²SCAN", "program": "The DFT code and BoltzTraP2 26.3.1", "known_error": "In our tests on 28 metals, its plasma frequencies missed the measured ones by 13% in the median and were mostly too high, most of all in the magnets Fe and FeSn, at 1.7 and 2.6 times the measured."}, "notes": ["BoltzTraP2 interpolated the bands from 168 irreducible k-points. The sums over the Fermi surface are at 300 K, without spin–orbit coupling. The plasma frequency is Drude's, unscreened. All electrons are taken to have one mean free path λ, which isn't calculated. Correlations that make electrons heavier are left out.", "These are the figures of the magnetic order that is given, and can change much with that order."], "caution": "The crystal's structure or ground state is in some doubt; see the notes after the results.", "values": {"plasma_frequency_eV": 3.29, "rms_fermi_velocity_1e5_m_per_s": 4.12, "resistivity_times_mean_free_path_1e-16_ohm_m2": 21.2, "lowest_plasma_frequency_eV": 2.64, "highest_plasma_frequency_eV": 4.31, "resistivity_times_mean_free_path_along_best_axis_1e-16_ohm_m2": 14.1, "resistivity_times_mean_free_path_along_worst_axis_1e-16_ohm_m2": 28.3, "spin_polarisation_of_current_percent": -22}, "structure": {"cell": {"a": 8.472, "c": 5.314}, "sites": [["Sc", "2a", 0, 0, 0], ["Sc", "8h", 0.248, 0.4133, 0], ["C", "2b", 0, 0, 0.5], ["Se", "8h", 0.0941, 0.6955, 0]], "relaxed_in": "r²SCAN", "starting_structure": "a calculated one from the Open Quantum Materials Database"}, "ground_state": {"method": "r²SCAN", "program": "dft", "energy_above_hull_meV_per_atom": 30, "magnetic_order": "ferromagnetic", "kind_of_order_is_decided_in_this_method": false}, "notes_on_the_results": {"notes": ["The plasma frequency is 2.64 eV in the ab plane and 4.31 along c, with a root mean square of 3.29.", "The resistivity times λ is 28.3 × 10⁻¹⁶ Ω m² in the ab plane and 14.1 along c, with a harmonic mean of 21.2.", "The mean plasma frequency is 2.05 eV for the majority spin and 2.57 eV for the minority spin, which add in squares. In these sums the two spins have 0.26 and 0.21 states per eV and atom, with root-mean-square velocities of 3.44 and 4.85 × 10⁵ m/s. With one relaxation time, the current's spin polarisation is 22%, in favour of the minority spin.", "The remaining notes are on the crystal's structure and ground state.", "The magnetic order is undecided, since the lowest states are too close to rank with confidence. DFT often gives a metal weak moments that the real one lacks, so this one's may not be real."]}, "run_times": {"this_property": ["r²SCAN single point with band energies, 3 runs (10 atoms, 500 k-points, spin-polarised): from 16 s (bands at 60 k-points) to 30 s (bands at 320 k-points) on 16 vCPUs (AMD EPYC), summing to 73 s.", "BoltzTraP2, band interpolation and Boltzmann transport, 2 runs (10 atoms, 8 bands): 4 s (60 irreducible k-points) and 4 s (168 irreducible k-points) on 4 vCPUs (Intel Xeon).", "Together these used 20 vCPU-minutes."]}}